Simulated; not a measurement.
{"formula": "Y2CrO6", "space_group": "I-42m", "property": "elastic stiffness", "method": {"name": "r²SCAN, from the stresses under strains of about 1% with the atoms relaxed, at 0 K", "program": "dft", "known_error": "In our tests of r²SCAN on semiconductors and insulators without moments, the bulk modulus was typically 6% from the measured one (167 crystals), and the shear modulus 4%, mostly too high (57)."}, "notes": ["The constants are the independent ones, in Voigt's notation, with x along a and y in the plane of a and b.", "The first three moduli are a polycrystal's, as Hill's means of Reuss's and Voigt's bounds, and they give the sound speeds and the Debye temperature. The hydrostatic bulk modulus is a single crystal's, in the limit of zero pressure. The minimum conductivity is Cahill's estimate of what vibrations alone would carry in the same solid fully disordered, at high temperature, and isn't the crystal's.", "An elastically stable crystal can still have unstable vibrations.", "The remaining notes are on the crystal's structure and ground state.", "In a chromate or an alkali metal's vanadate, the gap in r²SCAN can be too wide, as four were by 15 to 23% in our tests."], "caution": "Some of these results are doubtful; see the notes after them.", "values": {"bulk_modulus_GPa": 133, "shear_modulus_GPa": 26.0, "young_modulus_GPa": 73.1, "poisson_ratio": 0.41, "elastically_stable": true, "elastic_constants_GPa": {"C11": 180, "C12": 108, "C13": 104, "C33": 210, "C44": 8.3, "C66": 76.4}, "density_g_per_cm3": 4.45, "hydrostatic_bulk_modulus_GPa": 133, "bulk_modulus_bounds_GPa": [133, 134], "shear_modulus_bounds_GPa": [16.4, 35.5], "universal_anisotropy_index": 5.8, "bulk_over_shear_modulus": 5.14, "young_moduli_along_x_y_z_GPa": [103, 103, 135], "linear_compressibilities_along_x_y_z_per_TPa": [2.72, 2.72, 2.06], "longitudinal_sound_speed_km_per_s": 6.15, "transverse_sound_speed_km_per_s": 2.42, "mean_sound_speed_km_per_s": 2.74, "debye_temperature_K": 342, "minimum_lattice_thermal_conductivity_W_per_m_K": 1.1}, "structure": {"cell": {"a": 4.058, "c": 14.784}, "sites": [["Y", "4e", 0, 0, 0.3192], ["Cr", "2a", 0, 0, 0], ["O", "4d", 0, 0.5, 0.25], ["O", "8i", 0.2285, 0.2285, 0.0661]], "relaxed_in": "r²SCAN", "starting_structure": "a calculated one, made by putting other elements into a structure from the Materials Project or the Crystallography Open Database and relaxing it with the learned potential PET-OMat"}, "ground_state": {"method": "r²SCAN", "program": "dft", "energy_above_hull_meV_per_atom": 8, "magnetic_order": "none"}, "notes_on_the_results": {"notes": ["The crystal is so anisotropic that its polycrystal's shear modulus, and what follows from that, is only a rough guide.", "The remaining notes are on the crystal's structure and ground state.", "The crystal lies 8 meV per atom above another structure of this formula, one built by analogy with a form of La₂CrO₆, in space group C2/c."]}, "run_times": {"this_property": ["r²SCAN relaxation in a fixed cell for the elastic constants, 2 runs (9 atoms, 147 k-points): 12 s (6 steps) and 14 s (5 steps) on 16 vCPUs (AMD EPYC).", "r²SCAN relaxation in a fixed cell for the elastic constants, 3 runs (9 atoms, 147 k-points): from 11 s (2 steps) to 26 s (6 steps) on 4 vCPUs (AMD EPYC), summing to 63 s.", "Together these used 11 vCPU-minutes."]}}